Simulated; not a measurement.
{"what": "The passage of one Cr atom through monolayer 1H-MoSe₂ with O in place of one Se of the upper face.", "series": ["Metals through monolayer 1H-MoSe₂ with O in place of one Se of the upper face (the metal changes)", "Cr through openings in monolayer 1H-MoSe₂ (the opening changes)", "Cr through sheets with O in place of one chalcogen of the upper face (the sheet changes)"], "method": "Plane-wave PAW DFT in our DFT code, with a smooth cutoff about 540 eV, Gaussian smearing of 0.01 eV, a dipole correction and a search for lower electronic states at each minimum and top. Structures, and every value that names no other method, are from r²SCAN+rVV10 on Γ alone, at its own lattice constant. The values of HSE06+rVV10, rev-vdW-DF2, RPBE are single points at those structures, and not their own minima or saddles. HSE06's rVV10 has our DFT code's own fitted damping. RPBE has no dispersion. Each value under energies includes the change that r²SCAN+rVV10 gave on a Γ-centred 3×3 k-mesh. The periodic cell is neutral, with one guest, and the sheet free-standing, with no substrate, metal film or field. Energies are static, with no zero-point or thermal terms, and with collinear spin and no spin–orbit coupling.", "search": "The learned potential PET-MAD-S 1.6 proposed the structures: it dropped the atom on up to ten spots of each face (or of one, where they're alike) and put it at 16 random places in the sheet, all within 2.5 Å of the defect's middle, and relaxed 14 ways through, of which 1 had its minima relaxed in DFT. The minima and tops given here were then relaxed in r²SCAN+rVV10, with every atom free and the cell fixed, the tops by a climbing elastic band. The atom was also dropped into the widest channel in r²SCAN+rVV10 itself. The path is the lowest over all those hops, which may be joined through copies by symmetry. Hops that looked far lower than the highest weren't climbed. No path was tried on which the atom stays behind in place of one of the sheet's, so a lower route may exist. The landings and the path were chosen on the coarser k-mesh. In choosing the deepest minimum, two more within 0.15 eV of the lowest were also compared on the finer one.", "lab_check": "The barriers are unchecked, as we found no measured one for a metal's passage through a known opening. Against related measurements, mostly on supported sheets or bulk crystals, r²SCAN+rVV10 missed two of our marks. Taking a top under the free atom's energy plus 0.3 eV as passable, it gave 4 of 5 reported outcomes (3 of them inferred with DFT's help), but not the only one that was blocked, Au at bilayer silica. For K on graphene it gave a binding 46% (0.46 eV) stronger, and a height just over 7% lower, than those on graphite, against marks of 25% and 7%. It met our marks on 6 bond lengths in graphene's holes (1.2% off on average; 4 are EXAFS fits of N-doped carbon powders) and on adatoms' sites and magnetism (5 of 6 right, but not Co's site).", "known_errors": "The search can miss a lower path or minimum. A second one, with other random starts and twice the effort, moved 5 of 58 random cases' barriers by over 0.1 eV: one down by 0.4 eV (53%), and four up by 8 to 14%. Another learned potential led DFT to a barrier over 0.1 eV lower in 2 of 27 (by 4 to 5%), and to such a deeper minimum in 1 of 28 (by 7% of its binding). Cells about twice as large moved 10 barriers by 0.05 eV on average (1.5% of their mean, but 45% of the smallest), and their binding energies by up to 7%, though the cases that depend most on the k-mesh weren't among them. In 4 cases VASP, on the same structures, differed by up to 0.02 eV in the barrier (at most 8%) and up to 0.13 eV in the binding energy (29% of that one).", "definitions": "A minimum counts if the guest has pulled none of the sheet's atoms from its place and lies within 3.3 Å of the defect's axis, or else only where no other was found. A landing is the lowest such one that an atom dropped from that side relaxed into, which can lie within the sheet, or at which the proposed paths stopped at over 2.2 Å from the middle on that side, if the way from there has the same top. A barrier is the path's top over that landing, so it leaves out the energy to get away again afterwards. The binding energy is the free atom's and the empty sheet's, less that of the deepest minimum that counts, which needn't lie on the path. A height is over the sheet's middle plane, as that lies about the atom. The solid metal is antiferromagnetic bcc Cr.", "empty_sheet": {"cell": "Mo27Se53O1", "unstrained_lattice_constant_A": 3.304, "faces_are_alike": false, "widest_straight_channel_radius_to_the_nuclei_A": 1.83, "cell_moment_muB": {"r²SCAN+rVV10": 0.0, "HSE06+rVV10": 0.0, "rev-vdW-DF2": 0.0, "RPBE": 0.0}, "highest_filled_and_lowest_empty_level_from_the_upper_vacuum_eV": {"r²SCAN+rVV10": [-5.63, -4.09], "HSE06+rVV10": [-5.86, -3.95]}, "about": "This is the lowest form that was found from starts near the plain cut. One whose atoms have hopped to other sites could be lower.", "largest_move_as_the_opening_relaxed_A": 0.25}, "free_atom_moment_muB": {"r²SCAN+rVV10": 6.0, "HSE06+rVV10": 6.0, "rev-vdW-DF2": 6.0, "RPBE": 6.0}, "outcome": "In r²SCAN+rVV10 the cell's moment is 6 μB at the upper landing and 2 at the top, so the barrier assumes that the spin changes freely on the way.", "energies": {"barrier_from_above_eV": {"r²SCAN+rVV10": 2.15, "HSE06+rVV10": 2.24, "rev-vdW-DF2": 1.44, "RPBE": 1.85}, "barrier_from_below_eV": {"r²SCAN+rVV10": 1.87, "HSE06+rVV10": 2.03, "rev-vdW-DF2": 1.14, "RPBE": 1.69}, "binding_energy_eV": {"r²SCAN+rVV10": 1.44, "HSE06+rVV10": 1.25, "rev-vdW-DF2": 1.43, "RPBE": 0.81}, "top_over_the_free_atom_eV": {"r²SCAN+rVV10": 0.71, "HSE06+rVV10": 0.99, "rev-vdW-DF2": 0.01, "RPBE": 1.04}, "deepest_minimum_over_the_solid_metal_eV": {"r²SCAN+rVV10": 2.31}, "top_over_the_solid_metal_eV": {"r²SCAN+rVV10": 4.46}, "deepest_minimum_over_an_adatom_on_the_perfect_sheet_eV": {"r²SCAN+rVV10": -0.28, "HSE06+rVV10": -0.22, "rev-vdW-DF2": -0.29, "RPBE": -0.17}, "top_over_an_adatom_on_the_perfect_sheet_eV": {"r²SCAN+rVV10": 1.87, "HSE06+rVV10": 2.02, "rev-vdW-DF2": 1.15, "RPBE": 1.69}}, "agreement": {"barrier_from_above": "The 4 functionals span 0.80 eV (37% of r²SCAN+rVV10's value), and agree on the sign.", "binding_energy": "The 4 functionals span 0.63 eV (44% of r²SCAN+rVV10's value), and agree on the sign.", "top_over_the_free_atom": "The 4 functionals span 1.03 eV (145% of r²SCAN+rVV10's value), and agree on the sign."}, "rates": {"about": "log₁₀ of the passages a second of an atom at the upper landing, by Arrhenius's law with an assumed, and not calculated, attempt frequency of 10¹³ per second. It leaves out getting away on the far side, and the atom's leaving by easier ways.", "at_100_C": {"r²SCAN+rVV10": -16.0, "HSE06+rVV10": -17.3, "rev-vdW-DF2": -6.4, "RPBE": -12.0, "spread_in_decades": 10.8}, "at_400_C": {"r²SCAN+rVV10": -3.1, "HSE06+rVV10": -3.8, "rev-vdW-DF2": 2.2, "RPBE": -0.9, "spread_in_decades": 6.0}}, "landing_from_above": {"height_A": 2.87, "nearest_neighbours_A": {"O": [2.05], "Se": [2.66, 2.66], "Mo": [2.98]}, "guest_hirshfeld_moment_muB": 4.7, "guest_bader_charge_e": 0.7, "largest_move_of_a_sheet_atom_A": 0.09, "cell_moment_muB": {"r²SCAN+rVV10": 6.0, "HSE06+rVV10": 6.0, "rev-vdW-DF2": 6.0, "RPBE": 6.0}, "highest_filled_and_lowest_empty_level_from_the_upper_vacuum_eV": {"r²SCAN+rVV10": [-4.21, -4.03], "HSE06+rVV10": [-4.21, -3.82]}}, "landing_from_below": {"height_A": -3.32, "nearest_neighbours_A": {"Se": [2.55, 2.56, 2.56]}, "guest_hirshfeld_moment_muB": 4.75, "guest_bader_charge_e": 0.61, "largest_move_of_a_sheet_atom_A": 0.1, "cell_moment_muB": {"r²SCAN+rVV10": 6.0, "HSE06+rVV10": 6.0, "rev-vdW-DF2": 6.0, "RPBE": 6.0}, "highest_filled_and_lowest_empty_level_from_the_upper_vacuum_eV": {"r²SCAN+rVV10": [-4.43, -4.11], "HSE06+rVV10": [-4.56, -3.98]}}, "top_of_the_path": {"height_A": -0.2, "nearest_neighbours_A": {"O": [2.15], "Se": [2.39, 2.44, 2.46, 2.63], "Mo": [2.4, 2.44, 2.48]}, "guest_hirshfeld_moment_muB": 2.0, "guest_bader_charge_e": 0.92, "sheet_bonds_opened": ["Mo–Se from 2.54 to 3.29 Å", "Mo–Se from 2.52 to 3.82 Å"], "sheet_bonds_made": ["Mo–Se from 4.05 to 2.76 Å"], "largest_move_of_a_sheet_atom_A": 1.16, "cell_moment_muB": {"r²SCAN+rVV10": 2.0, "HSE06+rVV10": 2.0, "rev-vdW-DF2": 0.0, "RPBE": 0.0}, "highest_filled_and_lowest_empty_level_from_the_upper_vacuum_eV": {"r²SCAN+rVV10": [-5.24, -4.7], "HSE06+rVV10": [-5.6, -4.63]}, "energy_of_bending_the_sheet_alone_eV": 5.32}, "path": {"about": "From above to below, in r²SCAN+rVV10, without the finer mesh. Energies count from the landing from above, and the images' include the smearing's entropy.", "steps": [{"minimum_eV": 0.0, "height_A": 2.87, "nearest_neighbours_A": {"O": [2.05], "Se": [2.66, 2.66], "Mo": [2.98]}}, {"hop": "climbed", "top_eV": 0.04, "images_height_A": [2.87, 2.89, 2.9, 2.87, 2.84], "images_eV": [0.0, 0.02, 0.04, 0.03, 0.02], "images_cell_moment_muB": [6.0, 6.0, 6.0, 6.0, 6.0]}, {"minimum_eV": 0.02, "height_A": 2.84, "nearest_neighbours_A": {"O": [2.04], "Se": [2.65, 2.66]}}, {"hop": "not climbed, as it looked far lower than the highest"}, {"minimum_eV": -0.01, "height_A": 2.21, "nearest_neighbours_A": {"O": [1.81], "Se": [2.59, 2.59], "Mo": [2.61]}}, {"hop": "climbed", "top_eV": 2.1, "images_height_A": [2.21, 2.49, 1.51, 0.51, -0.2, -0.52, -0.76, -0.82, -0.75], "images_eV": [-0.01, 0.25, 1.52, 2.04, 2.1, 1.8, 1.9, 1.41, 1.66], "images_cell_moment_muB": [4.0, 4.0, 2.0, 2.0, 2.0, 2.0, 2.0, 2.0, 0.0], "its_dips_relaxed": [{"minimum_eV": 1.79, "height_A": -0.53, "nearest_neighbours_A": {"O": [2.1], "Se": [2.39, 2.4, 2.58], "Mo": [2.4, 2.55, 2.65]}}, {"minimum_eV": 1.31, "height_A": -0.87, "nearest_neighbours_A": {"Se": [2.28, 2.39, 2.44, 2.44], "Mo": [2.3, 2.86, 2.94]}}]}, {"minimum_eV": 1.66, "height_A": -0.75, "nearest_neighbours_A": {"Mo": [2.22], "Se": [2.31, 2.4, 2.42, 2.54]}}, {"hop": "climbed", "top_eV": 1.76, "images_height_A": [-0.75, -0.68, -0.91, -1.22, -1.38], "images_eV": [1.66, 1.76, 1.52, 0.95, 0.8], "images_cell_moment_muB": [0.0, 0.0, 0.0, 0.0, 0.0]}, {"minimum_eV": 0.8, "height_A": -1.38, "nearest_neighbours_A": {"Mo": [2.04], "Se": [2.29, 2.29, 2.32]}}, {"hop": "climbed", "top_eV": 1.51, "images_height_A": [-1.38, -1.6, -1.78, -2.28, -2.83, -3.32], "images_eV": [0.8, 1.51, 1.37, 1.22, 0.72, 0.28], "images_cell_moment_muB": [0.0, 2.0, 2.0, 4.0, 4.0, 6.0]}, {"minimum_eV": 0.28, "height_A": -3.32, "nearest_neighbours_A": {"Se": [2.55, 2.56, 2.56]}}], "crosses_this_far_from_the_axis_A": 1.7}, "structures": {"about": "Cartesian positions in Å, from r²SCAN+rVV10, of the guest and of 24 of the sheet's atoms about its way.", "cell": [[14.866, 8.583, 0.0], [-14.866, 8.583, 0.0], [0.0, 0.0, 17.0]], "empty": ["Mo 3.28 -1.89 -0.03", "Mo 1.55 0.89 -0.09", "Se 3.20 0.01 1.62", "Se 3.30 0.01 -1.68", "Mo -1.55 0.89 -0.10", "O 0.00 0.00 0.93", "Se 0.00 0.00 -1.90", "Mo -3.29 3.79 0.00", "Se -1.61 2.77 1.62", "Se -1.66 2.85 -1.68", "Mo 0.00 3.79 -0.03", "Se 1.61 2.77 1.62", "Se 1.66 2.85 -1.68", "Se 0.00 5.68 1.66", "Mo 3.29 3.79 0.00", "Mo -3.28 -1.90 -0.03", "Se -1.59 -2.78 1.62", "Se -1.64 -2.86 -1.68", "Mo 0.00 -1.78 -0.10", "Se 1.59 -2.78 1.62", "Se 1.64 -2.86 -1.68", "Mo -4.93 0.96 0.00", "Se -3.20 0.01 1.62", "Se -3.30 0.01 -1.68"], "landing_from_above": ["Cr -0.87 0.50 2.79", "Mo 3.28 -1.90 -0.03", "Mo 1.56 0.89 -0.10", "Se 3.21 0.00 1.62", "Se 3.30 0.01 -1.69", "Mo -1.56 0.90 -0.09", "O 0.02 -0.01 1.01", "Se -0.01 0.01 -1.87", "Mo -3.31 3.80 0.00", "Se -1.60 2.80 1.67", "Se -1.66 2.85 -1.67", "Mo 0.01 3.79 -0.02", "Se 1.62 2.76 1.63", "Se 1.66 2.85 -1.68", "Se 0.00 5.69 1.66", "Mo 3.30 3.79 0.00", "Mo -3.28 -1.90 -0.02", "Se -1.59 -2.78 1.63", "Se -1.64 -2.87 -1.68", "Mo 0.01 -1.80 -0.10", "Se 1.60 -2.78 1.62", "Se 1.64 -2.87 -1.69", "Mo -4.94 0.97 0.00", "Se -3.22 -0.01 1.67", "Se -3.30 0.02 -1.67"], "landing_from_below": ["Cr -1.75 1.01 -3.44", "Mo 3.28 -1.89 -0.03", "Mo 1.56 0.90 -0.11", "Se 3.20 0.01 1.62", "Se 3.32 0.01 -1.69", "Mo -1.55 0.89 -0.15", "O 0.00 0.00 0.87", "Se 0.06 -0.03 -1.98", "Mo -3.32 3.80 0.00", "Se -1.61 2.75 1.58", "Se -1.66 2.91 -1.73", "Mo 0.02 3.79 -0.03", "Se 1.61 2.77 1.62", "Se 1.68 2.86 -1.70", "Se 0.00 5.67 1.66", "Mo 3.30 3.79 0.01", "Mo -3.27 -1.91 -0.03", "Se -1.59 -2.78 1.62", "Se -1.63 -2.89 -1.70", "Mo 0.00 -1.80 -0.11", "Se 1.59 -2.78 1.62", "Se 1.65 -2.88 -1.69", "Mo -4.95 0.97 0.00", "Se -3.19 0.02 1.58", "Se -3.35 -0.01 -1.73"], "top_of_the_path": ["Cr -0.35 1.70 -0.29", "Mo 3.39 -1.94 -0.08", "Mo 1.89 0.74 -0.16", "Se 3.36 -0.06 1.64", "Se 3.49 -0.07 -1.83", "Mo -1.71 -0.23 0.16", "O 0.25 -0.01 0.88", "Se 0.10 -0.08 -1.93", "Mo -3.33 3.85 -0.01", "Se -1.60 2.77 1.51", "Se -1.63 3.07 -1.76", "Mo -0.05 4.15 -0.02", "Se 1.56 2.75 1.50", "Se 1.58 2.86 -1.65", "Se 0.00 5.86 1.76", "Mo 3.28 3.81 -0.01", "Mo -3.61 -2.00 0.01", "Se -1.58 -2.58 1.58", "Se -1.68 -2.77 -1.59", "Mo 0.27 -1.89 -0.13", "Se 1.74 -2.81 1.65", "Se 1.77 -2.94 -1.79", "Mo -5.02 0.96 0.05", "Se -3.52 -0.08 1.82", "Se -3.41 -0.07 -1.61"]}, "run_times": ["relaxation with r²SCAN+rVV10 in our DFT code (3 atoms): 7 s on 8 vCPUs (AMD EPYC).", "starting structures, relaxed by the learned potential PET-MAD-S 1.6 (81 atoms): 52 s on 4 vCPUs (AMD EPYC).", "r²SCAN+rVV10 relaxations in our DFT code, with searches for lower electronic states, 17 runs (81 to 82 atoms): 172 to 1,876 s each on 16 vCPUs (AMD EPYC, AMD EPYC 9755, Intel Xeon, Intel Xeon 6975P-C).", "a search for resting places and paths, by the learned potential PET-MAD-S 1.6 (82 atoms): 1,354 s on 8 vCPUs (Intel Xeon).", "r²SCAN+rVV10 climbing elastic band in our DFT code, with a search for lower electronic states at its top, 4 runs (82 atoms): 2,397 to 10,839 s each on 16 vCPUs (AMD EPYC, Intel Xeon).", "single points in our DFT code, with searches for lower electronic states, by r²SCAN+rVV10, rev-vdW-DF2, RPBE, 7 runs (1 to 82 atoms): 54 to 2,120 s each on 16 vCPUs (AMD EPYC, Intel Xeon, Intel Xeon 6975P-C).", "HSE06+rVV10 single point in our DFT code, started from r²SCAN+rVV10's, with searches for lower electronic states, 3 runs (82 atoms): 2,026 to 5,667 s each on 16 vCPUs (Intel Xeon).", "single points in our DFT code, with searches for lower electronic states, by r²SCAN+rVV10 (81 atoms): 504 s on 16 vCPUs (Intel Xeon).", "HSE06+rVV10 single point in our DFT code, started from r²SCAN+rVV10's, with searches for lower electronic states, 2 runs (1 to 81 atoms): 17 to 54 s each on one H200.", "r²SCAN+rVV10 relaxation of the solid metal in our DFT code (2 atoms): 28 s on 8 vCPUs (AMD EPYC)."]}